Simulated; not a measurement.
{"series": "Permittivity and gap: rutile TiO₂, as a (hkl) film at +3% biaxial strain", "what_changes": "the film's plane", "about": "These values are gathered from the members' own records, and the series may have further members that aren't given here. A pair of members is compared in the methods that have both. The methods disagree on it if two put it in opposite orders, each by more than any stated margin, and it's otherwise too close to tell if one is within that margin. Signs are counted likewise. A percentage is null where the mean size is within the margin. Agreement between methods doesn't show that they're right.", "quantities": [{"quantity": "1000 over the static permittivity normal to the film", "methods_and_checks": ["DFT in VASP at 0 K, in small ordered cells, from structures that the learned potential PET-MAD proposed. Each functional has its own relaxations. A ferroelectric cell's permittivity is that of one frozen domain. So a dopant or strain that makes it more polar can lower it here, and yet raise it at room temperature, by bringing the Curie point nearer. No such permittivity has a check against measurements. Of the checks against measurements that bear on such cells, r²SCAN+rVV10 passed 1 and missed 3, as the members' records say. Undoped rutile TiO₂ is much too soft here. Its permittivity in r²SCAN+rVV10 is about 270 along a and 440 along c, against a measured 90 and 167 at room temperature, and 115 and 251 at 4 K (Samara and Peercy). So it probably turns polar too readily with strain or dopants. In PBEsol even the stress-free crystal distorts, by its vibration at (½, ½, ¼), which the real one doesn't."], "members": [{"member": "(001)", "r²SCAN+rVV10": 5.1, "PBEsol": 4.7, "LDA": 3.9}, {"member": "(100)", "note": "By formal charges, its ions' shifts give a polarisation in µC/cm² of 25.4 in r²SCAN+rVV10, 31.1 in PBEsol and 22.1 in the LDA. Its own record lists a doubt.", "r²SCAN+rVV10": 7.2, "PBEsol": 9.6, "LDA": 7.7}, {"member": "(101)", "note": "Its own record lists a doubt.", "r²SCAN+rVV10": 5.6, "PBEsol": 5.2, "LDA": 3.9}, {"member": "(110)", "note": "By formal charges, its ions' shifts give a polarisation in µC/cm² of 8.9 in r²SCAN+rVV10, 12.6 in PBEsol and 11.1 in the LDA. Its own record lists a doubt.", "r²SCAN+rVV10": 9.7, "PBEsol": 9.2, "LDA": 11.4}, {"member": "(111)", "note": "By formal charges, its ions' shifts give a polarisation in µC/cm² of 10.7 in r²SCAN+rVV10, 15.3 in PBEsol and 6.3 in the LDA. Its own record lists a doubt.", "r²SCAN+rVV10": 5.1, "PBEsol": 4.2, "LDA": 4.5}], "agreement": {"margin": 0.3, "all methods": {"on_each_member's_sign": {"agree": 5, "disagree": 0}, "on_each_pair's_order": {"agree": 6, "disagree": 3, "too_close_to_tell": 1}}, "PBEsol against r²SCAN+rVV10": {"on_each_member's_sign": {"agree": 5, "disagree": 0}, "on_each_pair's_order": {"agree": 8, "disagree": 1, "too_close_to_tell": 1}, "mean_difference": 0.04, "mean_absolute_difference_as_percent_of_the_mean_size": 14.1, "mean_absolute_difference_in_changes_between_members_as_percent_of_their_mean_size": 59.3}, "LDA against r²SCAN+rVV10": {"on_each_member's_sign": {"agree": 5, "disagree": 0}, "on_each_pair's_order": {"agree": 7, "disagree": 1, "too_close_to_tell": 2}, "mean_difference": -0.26, "mean_absolute_difference_as_percent_of_the_mean_size": 17.4, "mean_absolute_difference_in_changes_between_members_as_percent_of_their_mean_size": 75.2}}}, {"quantity": "1000 over the mean static permittivity", "methods_and_checks": ["DFT in VASP at 0 K, in small ordered cells, from structures that the learned potential PET-MAD proposed. Each functional has its own relaxations. A ferroelectric cell's permittivity is that of one frozen domain. So a dopant or strain that makes it more polar can lower it here, and yet raise it at room temperature, by bringing the Curie point nearer. No such permittivity has a check against measurements. Of the checks against measurements that bear on such cells, r²SCAN+rVV10 passed 1 and missed 3, as the members' records say. Undoped rutile TiO₂ is much too soft here. Its permittivity in r²SCAN+rVV10 is about 270 along a and 440 along c, against a measured 90 and 167 at room temperature, and 115 and 251 at 4 K (Samara and Peercy). So it probably turns polar too readily with strain or dopants. In PBEsol even the stress-free crystal distorts, by its vibration at (½, ½, ¼), which the real one doesn't."], "members": [{"member": "(001)", "r²SCAN+rVV10": 7.1, "PBEsol": 7.3, "LDA": 6.0}, {"member": "(100)", "note": "By formal charges, its ions' shifts give a polarisation in µC/cm² of 25.4 in r²SCAN+rVV10, 31.1 in PBEsol and 22.1 in the LDA. Its own record lists a doubt.", "r²SCAN+rVV10": 5.8, "PBEsol": 8.5, "LDA": 5.4}, {"member": "(101)", "note": "Its own record lists a doubt.", "r²SCAN+rVV10": 5.1, "PBEsol": 5.3, "LDA": 3.5}, {"member": "(110)", "note": "By formal charges, its ions' shifts give a polarisation in µC/cm² of 8.9 in r²SCAN+rVV10, 12.6 in PBEsol and 11.1 in the LDA. Its own record lists a doubt.", "r²SCAN+rVV10": 5.5, "PBEsol": 4.8, "LDA": 5.2}, {"member": "(111)", "note": "By formal charges, its ions' shifts give a polarisation in µC/cm² of 10.7 in r²SCAN+rVV10, 15.3 in PBEsol and 6.3 in the LDA. Its own record lists a doubt.", "r²SCAN+rVV10": 4.7, "PBEsol": 5.4, "LDA": 2.5}], "agreement": {"margin": 0.3, "all methods": {"on_each_member's_sign": {"agree": 5, "disagree": 0}, "on_each_pair's_order": {"agree": 5, "disagree": 3, "too_close_to_tell": 2}}, "PBEsol against r²SCAN+rVV10": {"on_each_member's_sign": {"agree": 5, "disagree": 0}, "on_each_pair's_order": {"agree": 5, "disagree": 3, "too_close_to_tell": 2}, "mean_difference": 0.62, "mean_absolute_difference_as_percent_of_the_mean_size": 16.0, "mean_absolute_difference_in_changes_between_members_as_percent_of_their_mean_size": 132.7}, "LDA against r²SCAN+rVV10": {"on_each_member's_sign": {"agree": 5, "disagree": 0}, "on_each_pair's_order": {"agree": 9, "disagree": 0, "too_close_to_tell": 1}, "mean_difference": -1.12, "mean_absolute_difference_as_percent_of_the_mean_size": 19.9, "mean_absolute_difference_in_changes_between_members_as_percent_of_their_mean_size": 90.9}}}, {"quantity": "the permittivity between fields of ±1 MV/cm normal to the film", "methods_and_checks": ["DFT in VASP at 0 K, in small ordered cells, from structures that the learned potential PET-MAD proposed. Each functional has its own relaxations. Of the checks against measurements that bear on such cells, r²SCAN+rVV10 passed none and missed 1, as the members' records say."], "members": [{"member": "(001)", "r²SCAN+rVV10": 211.0, "PBEsol": 235.0, "LDA": 336.0}, {"member": "(100)", "note": "Its own record lists a doubt.", "r²SCAN+rVV10": 151.0, "PBEsol": 108.0, "LDA": 141.0}, {"member": "(101)", "note": "The field switches it in the LDA. Its own record lists a doubt.", "r²SCAN+rVV10": 198.0, "PBEsol": 420.0, "LDA": 346.0}, {"member": "(110)", "note": "Its own record lists a doubt.", "r²SCAN+rVV10": 101.0, "PBEsol": 106.0, "LDA": 87.0}, {"member": "(111)", "note": "Its own record lists a doubt.", "r²SCAN+rVV10": 187.0, "PBEsol": 225.0, "LDA": 221.0}], "agreement": {"margin": 6.3, "all methods": {"on_each_member's_sign": {"agree": 5, "disagree": 0}, "on_each_pair's_order": {"agree": 8, "disagree": 1, "too_close_to_tell": 1}}, "PBEsol against r²SCAN+rVV10": {"on_each_member's_sign": {"agree": 5, "disagree": 0}, "on_each_pair's_order": {"agree": 8, "disagree": 1, "too_close_to_tell": 1}, "mean_difference": 49.2, "mean_absolute_difference_as_percent_of_the_mean_size": 39.2, "mean_absolute_difference_in_changes_between_members_as_percent_of_their_mean_size": 210.9}, "LDA against r²SCAN+rVV10": {"on_each_member's_sign": {"agree": 5, "disagree": 0}, "on_each_pair's_order": {"agree": 9, "disagree": 1}, "mean_difference": 56.6, "mean_absolute_difference_as_percent_of_the_mean_size": 39.0, "mean_absolute_difference_in_changes_between_members_as_percent_of_their_mean_size": 171.9}}}, {"quantity": "the gap, in eV", "methods_and_checks": ["DFT in VASP at 0 K, in small ordered cells, from structures that the learned potential PET-MAD proposed. Each functional has its own relaxations, but for the hybrids and any G₀W₀, which are on the r²SCAN+rVV10 structures. Of the checks against measurements that bear on such cells, HSE06 passed 1 and missed none, as the members' records say."], "members": [{"member": "(001)", "r²SCAN+rVV10": 2.37, "PBEsol": 2.05, "LDA": 1.97, "HSE06": 3.54, "dielectric-dependent hybrid": 3.26}, {"member": "(100)", "note": "Its own record lists a doubt.", "r²SCAN+rVV10": 2.34, "PBEsol": 2.05, "LDA": 1.93, "HSE06": 3.51, "dielectric-dependent hybrid": 3.14}, {"member": "(101)", "note": "Its own record lists a doubt.", "r²SCAN+rVV10": 2.32, "PBEsol": 2.01, "LDA": 1.92, "HSE06": 3.5, "dielectric-dependent hybrid": 3.2}, {"member": "(110)", "note": "Its own record lists a doubt.", "r²SCAN+rVV10": 2.32, "PBEsol": 1.98, "LDA": 1.95, "HSE06": 3.52, "dielectric-dependent hybrid": 3.2}, {"member": "(111)", "note": "Its own record lists a doubt.", "r²SCAN+rVV10": 2.33, "PBEsol": 2.06, "LDA": 1.91, "HSE06": 3.51, "dielectric-dependent hybrid": 3.2}], "agreement": {"margin": 0.02, "all methods": {"on_each_member's_sign": {"agree": 5, "disagree": 0}, "on_each_pair's_order": {"agree": 1, "disagree": 4, "too_close_to_tell": 5}}, "PBEsol against r²SCAN+rVV10": {"on_each_member's_sign": {"agree": 5, "disagree": 0}, "on_each_pair's_order": {"agree": 2, "disagree": 0, "too_close_to_tell": 8}, "mean_difference": -0.306, "mean_absolute_difference_as_percent_of_the_mean_size": 13.1, "mean_absolute_difference_in_changes_between_members_as_percent_of_their_mean_size": 141.7}, "LDA against r²SCAN+rVV10": {"on_each_member's_sign": {"agree": 5, "disagree": 0}, "on_each_pair's_order": {"agree": 3, "disagree": 0, "too_close_to_tell": 7}, "mean_difference": -0.4, "mean_absolute_difference_as_percent_of_the_mean_size": 17.1, "mean_absolute_difference_in_changes_between_members_as_percent_of_their_mean_size": 91.7}, "HSE06 against r²SCAN+rVV10": {"on_each_member's_sign": {"agree": 5, "disagree": 0}, "on_each_pair's_order": {"agree": 3, "disagree": 0, "too_close_to_tell": 7}, "mean_difference": 1.18, "mean_absolute_difference_as_percent_of_the_mean_size": 50.5, "mean_absolute_difference_in_changes_between_members_as_percent_of_their_mean_size": 58.3}, "dielectric-dependent hybrid against r²SCAN+rVV10": {"on_each_member's_sign": {"agree": 5, "disagree": 0}, "on_each_pair's_order": {"agree": 4, "disagree": 0, "too_close_to_tell": 6}, "mean_difference": 0.864, "mean_absolute_difference_as_percent_of_the_mean_size": 37.0, "mean_absolute_difference_in_changes_between_members_as_percent_of_their_mean_size": 158.3}}}]}